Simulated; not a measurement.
{"material": "Sb(0001) on NiGe(111) (MnP structure)", "family": "metal films on silicides and a germanide", "design": {"metal": "Sb(0001)", "substrate": "NiGe(111)"}, "interface": "Sb(0001) on NiGe(111) (MnP structure)", "metal_structure": "α-arsenic", "model": "A clean film on a clean face, at 0 K. It is strained to a common cell with at least six of its atoms to a layer, and never to a smaller one or a multiple of that, even where the two lattices match, so it usually meets the face at many different sites. The work of adhesion is the work to part them, or twice the metal's surface energy if that is less. The contact angle follows from it by the Young–Dupré equation.", "method": "r²SCAN+rVV10 with PAW at 450 eV, in the DFT code. The learned potential PET-MAD searched for the face's reconstruction and the film's placing, and DFT relaxed the lowest that it found, with the ceramic's lower half held and the film's outer layers rigid. There is no dipole correction. Each material's crystal and surface energy, and an insulator's band edges, were calculated once beforehand, and aren't among this design's timed runs.", "check_against_measurements": {"summary": "No measurement of wetting was found for these crystals, so the values are unchecked. On insulating oxides and halides, the same method's changes were 0.73 J/m² off, against 0.84 for predicting none.", "properties": {}}, "known_limit": "The work to part is the strained film's, while the metal's surface energy is the unstrained one. The contact angle, the cap on the work of adhesion and any interface energy therefore mix the two, and may be biased where the strain changes the film's area by over 5%, as it does in this cell. The size of that bias wasn't calculated.", "warnings": ["To fit the cell, the film is strained by over 7% in one direction, far more than a thick film would hold. The work to part is that strained film's, while the metal's surface energy, which sets the contact angle and caps the work of adhesion, is the unstrained one."], "work_of_adhesion_J_per_m2": 0.6, "work_to_part_J_per_m2": 0.88, "work_to_part_before_sides_relax_J_per_m2": 1.04, "work_to_part_by_PET_MAD_J_per_m2": 0.62, "given_back_as_sides_relax_J_per_m2": {"film": 0.05, "ceramic": 0.11}, "contact_angle_degrees": 0, "metal_surface_energy_J_per_m2": 0.3, "ceramic_surface_energy_mean_of_both_faces_J_per_m2": 1.65, "first_layer_above_highest_ceramic_atom_angstrom": 2.01, "first_layer_to_nearest_ceramic_atom": {"Sb–Ge": {"least_angstrom": 2.69, "mean_angstrom": 2.97, "film_atoms": 7, "film_atoms_near_the_least": 4, "near_means_within_angstrom": 0.35}, "Sb–Ni": {"least_angstrom": 2.53, "mean_angstrom": 3.18, "film_atoms": 7, "film_atoms_near_the_least": 3, "near_means_within_angstrom": 0.35}}, "in_the_top_angstrom_of_a_cell_of_the_bare_face": "3 Ge", "area_angstrom2": 122.4, "film_principal_strains": [0.0735, 0.0042], "angle_as_laid_between_film_shortest_in_plane_bond_and_face_shortest_repeat_degrees": 24.9, "k_mesh": [3, 2, 1], "crystals": ["NiGe is indexed in Pnma, with a = 5.301 Å, b = 3.433 Å, c = 5.782 Å, as DFT relaxed it. It started from the Crystallography Open Database's entry 9008935, which PET-MAD relaxed first.", "Sb is indexed in R-3m, with a = 4.328 Å, c = 11.344 Å, as DFT relaxed it. It started from the Crystallography Open Database's entry 9009655, which PET-MAD relaxed first."], "structure_relaxed_by_PET_MAD": {"cell_angstrom": [[4.449, 6.46, 0.0], [-14.497, 6.46, 0.0], [0.0, 0.0, 31.105]], "elements": ["Ge", "Ge", "Ge", "Ni", "Ni", "Ni", "Ge", "Ge", "Ge", "Ge", "Ge", "Ge", "Ni", "Ni", "Ni", "Ge", "Ge", "Ge", "Ni", "Ni", "Ni", "Ni", "Ni", "Ni", "Ge", "Ge", "Ge", "Ni", "Ni", "Ni", "Ge", "Ge", "Ge", "Ge", "Ge", "Ge", "Ni", "Ni", "Ni", "Ge", "Ge", "Ge", "Ni", "Ni", "Ni", "Ni", "Ni", "Ni", "Ge", "Ge", "Ge", "Ni", "Ni", "Ni", "Ge", "Ge", "Ge", "Ge", "Ge", "Ge", "Ni", "Ni", "Ni", "Ge", "Ge", "Ge", "Ni", "Ni", "Ni", "Ni", "Ni", "Ni", "Ge", "Ge", "Ge", "Ni", "Ni", "Ni", "Ge", "Ge", "Ge", "Ge", "Ge", "Ge", "Ni", "Ni", "Ni", "Ge", "Ge", "Ge", "Ni", "Ni", "Ni", "Ni", "Ni", "Ni", "Sb", "Sb", "Sb", "Sb", "Sb", "Sb", "Sb", "Sb", "Sb", "Sb", "Sb", "Sb", "Sb", "Sb", "Sb", "Sb", "Sb", "Sb", "Sb", "Sb", "Sb", "Sb", "Sb", "Sb", "Sb", "Sb", "Sb", "Sb", "Sb", "Sb", "Sb", "Sb", "Sb", "Sb", "Sb", "Sb", "Sb", "Sb", "Sb", "Sb", "Sb", "Sb"], "positions_angstrom": [[-7.683, 9.446, 5.5], [0.499, 2.986, 5.5], [-5.816, 2.986, 5.5], [-9.354, 11.095, 5.874], [-1.172, 4.635, 5.874], [-7.488, 4.635, 5.874], [-12.302, 6.414, 5.765], [0.329, 6.414, 5.765], [-5.986, 6.414, 5.765], [-9.678, 5.435, 5.924], [2.953, 5.435, 5.924], [-3.363, 5.435, 5.924], [-8.245, 7.219, 6.163], [-0.063, 0.759, 6.163], [-1.93, 7.219, 6.163], [-3.852, 8.741, 6.201], [-10.167, 8.741, 6.201], [-1.985, 2.28, 6.201], [-6.076, 8.438, 6.999], [-12.392, 8.438, 6.999], [-4.21, 1.978, 6.999], [-7.027, 11.04, 7.229], [1.155, 4.58, 7.229], [-5.161, 4.58, 7.229], [-9.321, 10.704, 8.124], [-1.139, 4.244, 8.124], [-7.454, 4.244, 8.124], [-9.28, 5.814, 8.326], [3.351, 5.814, 8.326], [-2.964, 5.814, 8.326], [-7.847, 7.64, 8.425], [0.335, 1.18, 8.425], [-1.531, 7.64, 8.425], [-5.253, 6.604, 8.519], [-11.569, 6.604, 8.519], [1.062, 6.604, 8.519], [-3.834, 8.442, 8.674], [-10.15, 8.442, 8.674], [-1.968, 1.981, 8.674], [-5.641, 9.999, 8.74], [-11.957, 9.999, 8.74], [-3.775, 3.539, 8.74], [-7.908, 9.653, 9.642], [0.274, 3.192, 9.642], [-6.042, 3.192, 9.642], [-8.889, 12.265, 9.914], [-0.708, 5.805, 9.914], [-7.023, 5.805, 9.914], [-9.257, 5.533, 10.697], [3.368, 5.487, 10.691], [-2.972, 5.528, 10.678], [-4.859, 6.98, 10.917], [-11.143, 7.019, 10.893], [1.458, 6.96, 10.904], [-3.397, 8.809, 10.959], [-9.727, 8.91, 10.964], [-1.546, 2.339, 10.948], [-7.03, 7.825, 11.44], [-13.388, 7.774, 11.376], [-0.726, 7.784, 11.464], [-5.682, 9.691, 11.004], [-12.035, 9.64, 11.0], [-3.835, 3.194, 11.004], [-7.488, 11.166, 11.5], [0.628, 4.669, 11.499], [-5.675, 4.676, 11.506], [-7.866, 4.333, 12.142], [-9.665, 10.925, 12.231], [-1.596, 4.345, 12.086], [-2.734, 7.132, 12.532], [-9.036, 7.172, 12.487], [-0.892, 0.649, 12.499], [-4.999, 6.676, 13.536], [-11.208, 6.708, 13.477], [1.341, 6.649, 13.511], [-7.087, 7.652, 14.088], [-13.324, 7.514, 13.866], [-0.744, 7.462, 14.201], [-6.218, 9.781, 14.654], [-12.656, 9.68, 14.468], [-4.4, 3.191, 14.565], [-8.917, 9.212, 13.888], [-0.759, 2.545, 14.055], [-2.66, 9.056, 14.05], [-7.986, 11.371, 14.233], [0.138, 4.738, 13.936], [-6.136, 4.757, 14.072], [-10.242, 12.08, 14.358], [-2.006, 5.488, 14.178], [-8.247, 5.612, 14.188], [-10.08, 4.814, 13.015], [2.525, 4.814, 12.928], [-3.829, 4.792, 12.966], [-4.777, 8.819, 13.045], [-11.029, 8.87, 13.058], [-2.872, 2.349, 13.056], [-1.141, 2.248, 16.799], [2.907, 4.135, 16.79], [-4.783, 4.848, 16.695], [-0.716, 6.944, 16.72], [-8.053, 7.711, 16.649], [-4.202, 9.58, 16.695], [-12.154, 5.783, 16.658], [1.826, 6.552, 18.168], [1.393, 1.885, 18.169], [-6.083, 2.832, 18.304], [-2.134, 4.697, 18.124], [-9.573, 5.567, 18.111], [-5.64, 7.562, 18.245], [-9.043, 10.158, 18.198], [0.46, 4.268, 20.314], [-0.011, -0.346, 20.314], [-3.047, 7.037, 20.314], [-3.518, 2.422, 20.314], [-6.553, 9.805, 20.314], [-7.024, 5.191, 20.314], [-10.531, 7.96, 20.314], [-1.023, 2.115, 21.824], [2.955, 3.96, 21.824], [-4.53, 4.883, 21.824], [-0.552, 6.729, 21.824], [-8.036, 7.652, 21.824], [-4.058, 9.498, 21.824], [-12.014, 5.806, 21.824], [1.943, 6.422, 24.095], [1.472, 1.807, 24.095], [-6.013, 2.73, 24.095], [-2.035, 4.576, 24.095], [-9.519, 5.499, 24.095], [-5.542, 7.344, 24.095], [-9.048, 10.113, 24.095], [0.46, 4.268, 25.605], [-0.011, -0.346, 25.605], [-3.047, 7.037, 25.605], [-3.518, 2.422, 25.605], [-6.553, 9.805, 25.605], [-7.024, 5.191, 25.605], [-10.531, 7.96, 25.605]]}, "structure_relaxed_by_DFT": {"cell_angstrom": [[4.449, 6.46, 0.0], [-14.497, 6.46, 0.0], [0.0, 0.0, 31.105]], "elements": ["Ge", "Ge", "Ge", "Ni", "Ni", "Ni", "Ge", "Ge", "Ge", "Ge", "Ge", "Ge", "Ni", "Ni", "Ni", "Ge", "Ge", "Ge", "Ni", "Ni", "Ni", "Ni", "Ni", "Ni", "Ge", "Ge", "Ge", "Ni", "Ni", "Ni", "Ge", "Ge", "Ge", "Ge", "Ge", "Ge", "Ni", "Ni", "Ni", "Ge", "Ge", "Ge", "Ni", "Ni", "Ni", "Ni", "Ni", "Ni", "Ge", "Ge", "Ge", "Ni", "Ni", "Ni", "Ge", "Ge", "Ge", "Ge", "Ge", "Ge", "Ni", "Ni", "Ni", "Ge", "Ge", "Ge", "Ni", "Ni", "Ni", "Ni", "Ni", "Ni", "Ge", "Ge", "Ge", "Ni", "Ni", "Ni", "Ge", "Ge", "Ge", "Ge", "Ge", "Ge", "Ni", "Ni", "Ni", "Ge", "Ge", "Ge", "Ni", "Ni", "Ni", "Ni", "Ni", "Ni", "Sb", "Sb", "Sb", "Sb", "Sb", "Sb", "Sb", "Sb", "Sb", "Sb", "Sb", "Sb", "Sb", "Sb", "Sb", "Sb", "Sb", "Sb", "Sb", "Sb", "Sb", "Sb", "Sb", "Sb", "Sb", "Sb", "Sb", "Sb", "Sb", "Sb", "Sb", "Sb", "Sb", "Sb", "Sb", "Sb", "Sb", "Sb", "Sb", "Sb", "Sb", "Sb"], "positions_angstrom": [[-7.683, 9.446, 5.5], [0.499, 2.986, 5.5], [-5.816, 2.986, 5.5], [-9.354, 11.095, 5.874], [-1.172, 4.635, 5.874], [-7.488, 4.635, 5.874], [-12.302, 6.414, 5.765], [0.329, 6.414, 5.765], [-5.986, 6.414, 5.765], [-9.678, 5.435, 5.924], [2.953, 5.435, 5.924], [-3.363, 5.435, 5.924], [-8.245, 7.219, 6.163], [-0.063, 0.759, 6.163], [-1.93, 7.219, 6.163], [-3.852, 8.741, 6.201], [-10.167, 8.741, 6.201], [-1.985, 2.28, 6.201], [-6.076, 8.438, 6.999], [-12.392, 8.438, 6.999], [-4.21, 1.978, 6.999], [-7.027, 11.04, 7.229], [1.155, 4.58, 7.229], [-5.161, 4.58, 7.229], [-9.321, 10.704, 8.124], [-1.139, 4.244, 8.124], [-7.454, 4.244, 8.124], [-9.28, 5.814, 8.326], [3.351, 5.814, 8.326], [-2.964, 5.814, 8.326], [-7.847, 7.64, 8.425], [0.335, 1.18, 8.425], [-1.531, 7.64, 8.425], [-5.253, 6.604, 8.519], [-11.569, 6.604, 8.519], [1.062, 6.604, 8.519], [-3.834, 8.442, 8.674], [-10.15, 8.442, 8.674], [-1.968, 1.981, 8.674], [-5.641, 9.999, 8.74], [-11.957, 9.999, 8.74], [-3.775, 3.539, 8.74], [-7.908, 9.653, 9.642], [0.274, 3.192, 9.642], [-6.042, 3.192, 9.642], [-8.889, 12.265, 9.914], [-0.708, 5.805, 9.914], [-7.023, 5.805, 9.914], [-9.263, 5.562, 10.701], [3.361, 5.494, 10.689], [-2.979, 5.525, 10.686], [-4.87, 6.966, 10.939], [-11.155, 7.029, 10.891], [1.452, 6.95, 10.912], [-3.403, 8.788, 10.944], [-9.733, 8.919, 10.961], [-1.557, 2.33, 10.934], [-7.035, 7.842, 11.437], [-13.418, 7.788, 11.334], [-0.741, 7.799, 11.446], [-5.686, 9.709, 10.999], [-12.03, 9.633, 11.002], [-3.842, 3.209, 11.004], [-7.492, 11.182, 11.506], [0.624, 4.677, 11.483], [-5.69, 4.685, 11.528], [-7.897, 4.285, 12.096], [-9.676, 10.916, 12.207], [-1.6, 4.308, 12.071], [-2.756, 7.157, 12.528], [-9.049, 7.232, 12.485], [-0.912, 0.669, 12.503], [-4.994, 6.688, 13.55], [-11.22, 6.742, 13.41], [1.328, 6.669, 13.493], [-7.096, 7.655, 14.154], [-13.336, 7.545, 13.799], [-0.754, 7.48, 14.191], [-6.208, 9.81, 14.642], [-12.696, 9.717, 14.433], [-4.411, 3.203, 14.56], [-8.896, 9.231, 13.885], [-0.782, 2.573, 14.018], [-2.692, 9.068, 14.058], [-7.979, 11.393, 14.158], [0.125, 4.753, 13.88], [-6.146, 4.756, 13.99], [-10.237, 12.098, 14.348], [-1.998, 5.514, 14.152], [-8.231, 5.616, 14.119], [-10.069, 4.842, 12.995], [2.517, 4.846, 12.9], [-3.82, 4.807, 12.966], [-4.815, 8.82, 13.022], [-11.023, 8.925, 13.09], [-2.901, 2.366, 13.042], [-1.143, 2.24, 16.749], [2.971, 4.192, 16.679], [-4.768, 4.834, 16.667], [-0.775, 6.963, 16.672], [-8.027, 7.727, 16.604], [-4.162, 9.595, 16.62], [-12.137, 5.772, 16.592], [1.789, 6.527, 18.062], [1.407, 1.866, 18.058], [-6.119, 2.848, 18.269], [-2.145, 4.69, 18.057], [-9.562, 5.599, 18.025], [-5.601, 7.541, 18.15], [-9.015, 10.169, 18.142], [0.473, 4.265, 20.244], [0.001, -0.35, 20.244], [-3.034, 7.034, 20.244], [-3.505, 2.419, 20.244], [-6.54, 9.802, 20.244], [-7.012, 5.188, 20.244], [-10.518, 7.956, 20.244], [-1.01, 2.112, 21.754], [2.967, 3.957, 21.754], [-4.517, 4.88, 21.754], [-0.539, 6.726, 21.754], [-8.023, 7.649, 21.754], [-4.046, 9.495, 21.754], [-12.001, 5.803, 21.754], [1.956, 6.418, 24.025], [1.484, 1.804, 24.025], [-6.0, 2.727, 24.025], [-2.022, 4.573, 24.025], [-9.506, 5.496, 24.025], [-5.529, 7.341, 24.025], [-9.035, 10.11, 24.025], [0.473, 4.265, 25.535], [0.001, -0.35, 25.535], [-3.034, 7.034, 25.535], [-3.505, 2.419, 25.535], [-6.54, 9.802, 25.535], [-7.012, 5.188, 25.535], [-10.518, 7.956, 25.535]]}, "work_of_adhesion_is_capped": "The calculated work to part is larger than the metal's own work of cohesion, so the work of adhesion is the latter. The work to part is the interface's, and a margin of under about 0.1 J/m² doesn't settle which would break first.", "run_times": ["search of a film's placings with PET-MAD (138 atoms): 159 s on 16 vCPUs (AMD EPYC).", "r²SCAN+rVV10 relaxation of a slab, 5 runs (42 to 138 atoms): 32 to 672 s each on 16 vCPUs (AMD EPYC, Intel Xeon)."]}